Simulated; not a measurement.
{"formula": "CsNa2Cl3", "space_group": "Immm", "property": "Bader charges", "method": {"name": "r²SCAN+rVV10, with Bader's analysis of the density", "program": "our DFT code", "known_error": "In our tests on over 100 crystals, our DFT code's and VASP's mean charges of an element differed by 0.01 e in the median, and by about 0.3 e at most, in perchlorates, where our DFT code's match a calculation with all the electrons."}, "notes": ["A Bader charge is not an oxidation state: in a salt it's usually smaller, and in an alloy it also counts how the atoms share the space.", "Our own script averages the atoms' charges, and gives any maximum of the density on a bond between two like atoms of a non-metal or metalloid to those atoms.", "The remaining notes are on the crystal's structure and ground state.", "The gap of a halide in r²SCAN+rVV10 is typically 25 to 35% too narrow, by our tests."], "caution": "The crystal's structure or ground state is in some doubt; see the notes after the results.", "values": {"mean_charges_e": {"Cs": 0.86, "Na": 0.88, "Cl": -0.87}, "mean_basin_volumes_Å3": {"Cs": 38.1, "Na": 9.6, "Cl": 37.6}}, "structure": {"cell": {"a": 4.419, "b": 5.528, "c": 14.101}, "sites": [["Cs", "2a", 0, 0, 0], ["Na", "4i", 0, 0, 0.3101], ["Cl", "2c", 0.5, 0.5, 0], ["Cl", "4j", 0.5, 0, 0.1986]], "relaxed_in": "r²SCAN+rVV10", "starting_structure": "a calculated one, made by putting other elements into a structure from the Materials Project or the Crystallography Open Database and relaxing it with the learned potential PET-OMat"}, "ground_state": {"method": "r²SCAN+rVV10", "program": "our DFT code", "energy_above_hull_meV_per_atom": 34, "magnetic_order": "none"}, "notes_on_the_results": {"notes": ["The remaining notes are on the crystal's structure and ground state.", "Learned potentials relaxed some other structures of this formula and put them higher, and DFT didn't calculate them, so one may still be lower."]}, "run_times": {"this_property": ["Our DFT code, r²SCAN+rVV10 single point with Bader charges (6 atoms, 240 k-points): 9 s on 4 vCPUs (AMD EPYC)."]}}